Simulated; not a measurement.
{"property": "core-level binding energies and their shifts (XPS)", "surface": "amorphous HfO₂ with 6.7 F per nm²", "species": "TaCl5 (tantalum pentachloride), adsorbed whole. Its Ta is bonded to 1 F of the surface; 2 of its Cl are each bonded to 1 Hf of the surface.", "structure_from": "r²SCAN+rVV10 in our DFT code relaxed it, after a search with a learned potential. It's the lowest structure found in which the adsorbate stays whole, and its reactions, which may lead lower, weren't searched for. In that functional it lies at -2.01 eV from the clean slab and the free adsorbate.", "series": ["Core levels after adsorption of the compounds MCl5 on amorphous HfO₂ with 6.7 F per nm², changing the central atom M"], "slab": "The slab was cut from a glass that the learned potential PET-MAD-S 1.6 quenched from the melt, and that r²SCAN+rVV10 relaxed to zero stress. Its lower part is held, and carries three split water molecules. That potential placed the water, and annealed the slab, and r²SCAN+rVV10 then chose among several forms. The top's F atoms took the places of the hydroxyls from four split water molecules. Here its cell has 55 O, 28 Hf, 8 F, 6 H, Ta and 5 Cl in all, on 1.19 nm², which makes 0.84 of the added species per nm². This is one patch of 1.2 nm² of one glass, whose sites differ from each other and from other patches'. The clean face is metastable, as a rearranged form of a slab of 97 atoms lies about 0.3 eV lower in r²SCAN+rVV10.", "definition": "A binding energy is the energy that takes one electron out of that atom's core shell, with the other electrons relaxed and the nuclei held, as in the main line of an X-ray photoelectron spectrum (XPS). It counts from the clean face's vacuum level, with the substrate's own lines held where they are on the clean face, as spectra are aligned in practice. A measured spectrum counts from the sample's Fermi level, and so lies several eV lower, so it's the distances between the lines here, the substrate's included, that compare with one. A shift is this line less the other, so that a positive one is a higher binding energy. Its initial-state part is the change in the depth of the shell's Kohn–Sham level without a hole, and its final-state part is the rest, which is negative where the hole is better screened. Satellites, multiplets and vibrations are left out.", "method": "Plane-wave PAW DFT in VASP 6.6.1, in r²SCAN, HSE06 and PBEsol, all on that one structure, with a cutoff of 450 eV, real-space projectors, Gaussian smearing of 0.05 eV, the Γ point, and the Coulomb kernel cut off across the vacuum. The PAW files are O, Hf_sv_GW, F, H, Ta_pv and Cl_GW. Each energy is the difference of two self-consistent total energies, with and without the hole (ΔSCF). The hole is spherical and has no spin, and the rest of the core is frozen. The runs have no spin. The electron leaves the slab. Our own classical correction turns the thin slab, with a hole in every cell, into a thick solid with one hole. It treats the hole as a charge in a layered dielectric (after Komsa and Pasquarello, Phys. Rev. Lett. 110, 095505, 2013), whose permittivity is the slab's own answer to a field in r²SCAN. With a hole the bands' fillings are held, with few or no empty bands, so VASP's warnings of too few bands and of their order are expected. The energy is minimised until a step gains under 3 meV, or for at most 16 steps (twice, if those still gain over 30), in PBEsol from the ground state's orbitals, and then in each other functional from the last one's. That aims at the state which grows out of the ground state, though where the hole pulls an empty level down, electrons can drift into it. Charges are Bader's, from critic2, and count the hole's own. They're only a rough guide to a shift, since a hole makes its atom's basin swell, and the border between two atoms of one element moves easily. So a species' gain of Bader electrons overstates what the hole draws from the slab, most of all where its atom is bonded to the surface. A bond here is a distance within about 0.4 Å of the sum of two covalent radii.", "scale": "The calculation gives only differences, so each functional is made to match one measured line of each element, which no shift depends on: Ta 4f7/2 at 21.6 eV from the Fermi level in tantalum (as given by the X-Ray Data Booklet), with HSE06 made to match r²SCAN on TaCl5 gas instead; Cl 2p3/2 at 207.39 eV in HCl gas (as given by Beach, 1985); Hf 4f7/2 at 14.2 eV from the Fermi level in hafnium (as given by the X-Ray Data Booklet), with HSE06 made to match r²SCAN on HfCl4 gas instead; F 1s at 694.31 eV in HF gas (as given by Beach, 1985); O 1s at 539.9 eV in H2O gas (as given by Ozaki et al., 2016). ", "known_errors": "Our lab check was on OH, water and small molecules on oxides, half of them on TiO₂. r²SCAN missed 14 measured shifts between two lines of one element in one sample by 0.30 eV on average, or 11% of their mean size (HSE06 by 0.31 eV and PBEsol by 0.29 eV), and by 1.1 at most, and had the right sign in 14 of the 14 of 0.2 eV or more. It missed 4 distances between lines of unlike elements by 0.34 eV on average, or 0.16% (HSE06 by 0.26 eV and PBEsol by 0.53 eV), and by 0.5 at most. That met our own marks. It had no case like this one, with such a species on this sort of substrate, so these values' errors may be larger. A transition metal's own line in a compound is less sure: r²SCAN missed 6 measured shifts of Ti, Cr, Fe and Co between gases by 0.45 eV on average, or 18% (HSE06 by 0.30 eV). The scale of Ta and Hf is set in a metallic crystal, and carries over to other materials less well. On such scales r²SCAN's binding energies of gases were off from measurements by -0.1 to +0.1 eV for Sn, -1.2 to -0.3 eV for Ti, -1.1 to -0.3 eV for Cr, +0.3 to +0.4 eV for Fe and +0.2 to +0.9 eV for Co (at most 0.3%), and no other element was tested. A distance between such a line and another element's has that error too, and shifts between like compounds should be surer. On the molecules by which we chose the PAW files, r²SCAN's shifts differed on average from those of all-electron PySCF, whose whole core relaxes, by 0.19 eV for Ta (6%; 3 molecules; 0.07 eV in the final-state part alone), 0.09 eV for Cl (3%; 7 molecules; 0.03 eV in the final-state part alone), 0.04 eV for Hf (2%; 3 molecules; 0.25 eV in the final-state part alone), 0.03 eV for F (3%; 8 molecules; 0.01 eV in the final-state part alone) and 0.03 eV for O (2%; 8 molecules; 0.05 eV in the final-state part alone). In tests on a few insulators and semiconductors, a line moved by 0.03 eV on average and 0.16 at most with the holes twice as far apart, at the same coverage (21 holes, in PBEsol); by 0.03 eV on average and 0.10 at most with a thicker slab (9 holes, in PBEsol); by 0.01 eV on average and 0.08 at most with a finer k-mesh (15 holes, in PBEsol); by 0.03 eV on average and 0.13 at most with a cutoff of 600 eV and exact projectors (9 holes, in r²SCAN). Between our thin slabs of one compound, the distance of the substrate's own lines from each other varies by up to about 0.4 eV (0.7 in SrTiO₃). No shift of a surface species from a free molecule was checked against measurements, and such a one also has the error of the face's vacuum level. The lines are for this coverage, and include the field of the species in the other cells. In three PBEsol tests outside metals, a quarter of the coverage moved a line by 0.14 to 0.37 eV, or 14 to 27% of the species' change to the vacuum level. A line also depends on its structure: bonds 0.02 Å shorter moved one molecule's Hf 4f by 0.22 eV.", "substrate": {"about": "Its own lines are of a hole on one atom near the clean slab's middle, which is only 7 Å under its outermost atoms, moved by their initial-state shifts to the mean of that element's atoms there.", "binding_energy_eV": {"Hf 4f7/2": {"r²SCAN": 21.88, "HSE06": 21.89, "PBEsol": 21.55}, "O 1s": {"r²SCAN": 535.63, "HSE06": 535.63, "PBEsol": 535.78}}, "standard_deviation_of_those_atoms'_levels_in_r²SCAN_eV": {"Hf": 0.26, "O": 0.31}, "electronic_permittivity_in_the_slab's_middle_in_r²SCAN": 4.3, "change_of_the_vacuum_level_from_the_clean_face's_in_r²SCAN_eV": -0.29}, "lines": [{"line": "Ta 4f7/2", "atom": "Ta1", "which_is": "Ta in TaCl5, bonded to 5 Cl, and to F of the surface", "atoms_like_it_with_itself": 1, "bond_lengths_ang": {"Cl": [2.25, 2.26, 2.32, 2.41, 2.45], "surface F": [2.04]}, "height_over_the_clean_face's_outermost_heavy_atom_ang": 0.0, "rerun": "So r²SCAN and HSE06 were run again from r²SCAN's own ground state, which stops sooner, with less of that transfer, and those are the values here. Where a transfer is real, the first value may be the better one. PBEsol's correction for the images takes the new dipole too. At first r²SCAN gave 33.29 eV.", "doubt": "Its energy was slow to settle, probably as electrons drifted into a level that the hole pulls down. So every functional's value may include some or all of that transfer, and a measured line may be split, or lie higher. ", "binding_energy_eV": {"r²SCAN": 33.58, "HSE06": 33.7, "PBEsol": 32.85}, "shifts": [{"from": "free TaCl5's Ta bonded to 5 Cl", "eV": {"r²SCAN": -0.26, "HSE06": -0.14, "PBEsol": -0.4}, "initial-state_part_in_r²SCAN_eV": 0.98, "final-state_part_in_r²SCAN_eV": -1.24}], "in_r²SCAN": {"bader_charge_without_and_with_the_hole_e": [2.6, 2.29], "species'_gain_of_bader_electrons_with_the_hole": 0.35, "correction_for_the_hole's_images_already_included_eV": 2.83}}, {"line": "Cl 2p3/2", "atom": "Cl2", "which_is": "Cl in TaCl5, bonded to Ta, and to Hf of the surface", "atoms_like_it_with_itself": 2, "bond_lengths_ang": {"Ta": [2.45], "surface Hf": [2.74]}, "height_over_the_clean_face's_outermost_heavy_atom_ang": -0.8, "binding_energy_eV": {"r²SCAN": 205.33, "HSE06": 205.4, "PBEsol": 205.26}, "shifts": [{"from": "free TaCl5's Cl bonded to Ta (the mean of 5 such atoms, at 205.97 eV in r²SCAN, which lie from 205.54 to 206.26)", "eV": {"r²SCAN": -0.64, "HSE06": -0.6, "PBEsol": -0.71}, "initial-state_part_in_r²SCAN_eV": 0.34, "final-state_part_in_r²SCAN_eV": -0.98}], "in_r²SCAN": {"bader_charge_without_and_with_the_hole_e": [-0.61, 0.05], "species'_gain_of_bader_electrons_with_the_hole": 0.13, "range_of_the_like_atoms'_initial-state_shifts_from_this_one_eV": [0.0, 0.15], "correction_for_the_hole's_images_already_included_eV": 2.83}}, {"line": "Cl 2p3/2", "atom": "Cl3", "which_is": "Cl in TaCl5, bonded to Ta", "atoms_like_it_with_itself": 3, "bond_lengths_ang": {"Ta": [2.26]}, "height_over_the_clean_face's_outermost_heavy_atom_ang": 0.4, "binding_energy_eV": {"r²SCAN": 205.57, "HSE06": 205.64, "PBEsol": 205.49}, "shifts": [{"from": "free TaCl5's Cl bonded to Ta (the mean of 5 such atoms, at 205.97 eV in r²SCAN, which lie from 205.54 to 206.26)", "eV": {"r²SCAN": -0.4, "HSE06": -0.36, "PBEsol": -0.47}, "initial-state_part_in_r²SCAN_eV": 0.68, "final-state_part_in_r²SCAN_eV": -1.08}], "in_r²SCAN": {"bader_charge_without_and_with_the_hole_e": [-0.43, 0.14], "species'_gain_of_bader_electrons_with_the_hole": 0.14, "range_of_the_like_atoms'_initial-state_shifts_from_this_one_eV": [-0.04, 0.22], "correction_for_the_hole's_images_already_included_eV": 2.94}}, {"line": "Hf 4f7/2", "atom": "Hf4", "which_is": "surface Hf bonded to 5 O and F, and to Cl of the species", "atoms_like_it_with_itself": 1, "bond_lengths_ang": {"O": [1.96, 2.02, 2.07, 2.14, 2.39], "F": [2.21], "species Cl": [2.74]}, "height_over_the_clean_face's_outermost_heavy_atom_ang": -3.4, "binding_energy_eV": {"r²SCAN": 22.44, "HSE06": 22.45, "PBEsol": 22.05}, "shifts": [{"from": "the substrate's own line", "eV": {"r²SCAN": 0.55, "HSE06": 0.56, "PBEsol": 0.49}, "initial-state_part_in_r²SCAN_eV": 0.55, "final-state_part_in_r²SCAN_eV": 0.0}], "in_r²SCAN": {"bader_charge_without_and_with_the_hole_e": [2.62, 2.76], "correction_for_the_hole's_images_already_included_eV": 2.51}}, {"line": "F 1s", "atom": "F5", "which_is": "surface F bonded to Hf, and to Ta of the species", "atoms_like_it_with_itself": 1, "bond_lengths_ang": {"Hf": [2.21], "species Ta": [2.04]}, "height_over_the_clean_face's_outermost_heavy_atom_ang": -2.0, "binding_energy_eV": {"r²SCAN": 691.98, "HSE06": 691.96, "PBEsol": 691.83}, "in_r²SCAN": {"bader_charge_without_and_with_the_hole_e": [-0.75, -0.04], "correction_for_the_hole's_images_already_included_eV": 2.76}}, {"line": "Hf 4f7/2", "atom": "Hf6", "which_is": "surface Hf bonded to 3 O and 3 F, and to Cl of the species", "atoms_like_it_with_itself": 1, "bond_lengths_ang": {"O": [1.95, 2.03, 2.03], "F": [2.19, 2.19, 2.23], "species Cl": [2.75]}, "height_over_the_clean_face's_outermost_heavy_atom_ang": -2.7, "binding_energy_eV": {"r²SCAN": 22.62, "HSE06": 22.66, "PBEsol": 22.22}, "shifts": [{"from": "the substrate's own line", "eV": {"r²SCAN": 0.74, "HSE06": 0.77, "PBEsol": 0.67}, "initial-state_part_in_r²SCAN_eV": 0.61, "final-state_part_in_r²SCAN_eV": 0.13}], "in_r²SCAN": {"bader_charge_without_and_with_the_hole_e": [2.67, 2.83], "correction_for_the_hole's_images_already_included_eV": 2.55}}], "agreement_of_the_functionals": {"shifts_whose_sign_they_agree_on": 5, "shifts_whose_sign_they_disagree_on": 0, "their_mean_span": "0.13 eV, or 25% of the shifts' mean size"}, "clean_face's_top_atoms'_binding_energies_in_r²SCAN_eV": ["F bonded to 2 Hf, 1.6 Å deep: 691.22", "Hf bonded to 5 O and F, 3.2 Å deep: 22.53", "F bonded to Hf, 0.0 Å deep: 690.53", "Hf bonded to 6 O and F, 3.5 Å deep: 22.35", "Hf bonded to 5 F and O, 1.8 Å deep: 23.44", "Hf bonded to 3 O and 4 F, 2.7 Å deep: 22.87", "Hf bonded to 4 O and 2 F, 3.4 Å deep: 22.77"], "structure": {"about": "In Å, with z along the outward normal. The atoms with lines are numbered, and the rest of the species and the slab's nearest atoms follow.", "cell_ang": [[11.045, 0.0, 0.0], [-0.301, 10.819, 0.0], [0.0, 0.0, 25.0]], "atoms": ["Ta1 0.00 0.00 0.00", "Cl2 1.72 1.53 -0.84", "Cl3 -1.77 -1.36 0.38", "Hf4 1.12 0.82 -3.42", "F5 -0.38 0.02 -2.00", "Hf6 -2.19 2.27 -2.67", "Cl 0.64 0.38 2.13", "Cl -1.45 1.93 -0.04", "Cl 1.44 -1.77 -0.43", "O -2.98 3.37 -4.07", "O 0.25 0.24 -5.08", "O 2.05 2.37 -4.33", "O -2.32 0.78 -4.05", "O -0.30 2.42 -3.41", "O 3.12 0.30 -3.31", "F -1.58 4.24 -1.94", "F -3.45 0.61 -1.98", "F -3.93 3.30 -1.74", "O 1.45 -1.53 -3.72", "F -3.32 -3.12 -1.55", "F -0.96 -3.01 -2.82", "O 5.83 1.80 -3.59", "Hf 4.01 1.67 -4.63", "Hf -4.86 3.93 -3.49", "F 0.31 -4.63 -1.70", "Hf -4.22 -0.10 -3.86", "Hf 0.94 -1.51 -5.86", "Hf 0.62 3.78 -4.99", "O 3.04 -3.40 -3.00", "Hf 1.05 -3.58 -3.34", "O 0.10 2.42 -6.41", "F -2.20 -4.87 0.01", "Hf 3.69 -1.61 -3.86"]}, "run_times": ["the ground state of a slab in VASP, in PBEsol and then r²SCAN and then HSE06, with its answer to a field (103 atoms): 2,574 s on 16 vCPUs (Intel Xeon).", "a core hole of a slab in VASP, in PBEsol and then r²SCAN and then HSE06, 6 runs (103 atoms): 1,304 to 1,979 s each on 16 vCPUs (AMD EPYC, Intel Xeon).", "a core hole of a slab in VASP, in r²SCAN and then HSE06 (103 atoms): 1,852 s on 16 vCPUs (AMD EPYC)."]}